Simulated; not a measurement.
{"formula": "Sr2TiIrO6", "space_group": "Fm-3m", "property": "magnetic ground state among collinear orders", "method": {"name": "r²SCAN", "program": "The DFT code, and the DFT code for spin–orbit coupling, in r²SCAN's locally collinear form", "known_error": "On oxides and halides that come out as metals without a U in our tests, it told rightly whether a magnet has a net moment or is an antiferromagnet in 25 of 44, and gave moments to 32 of 38 that have no magnetic order. Its competing phases and elements may have used any of our builds. Put on one zero, their energies agreed within 0.13 meV per atom in nine of ten, but about one magnetic run in fifty ended in another state."}, "notes": ["The moments are spins alone, and a site's is that within a sphere whose radius is about 0.4 of its atom's shortest bond. That holds only a third to three quarters of a 4d or 5d ion's spin.", "The values with spin–orbit coupling rest on a further run, with no atom moved and the spins started along c. All the others leave it out.", "Without a U, r²SCAN can turn an insulating oxide or halide with moments into a metal.", "The magnetic orders were compared without spin–orbit coupling, which is strong on Ir, and can change which is lowest.", "r²SCAN can give a metal moments that are too large, or that the real one lacks, and can choose the wrong order."], "caution": "Some of these results are doubtful; see the notes after them.", "values": {"magnetic_order": "ferromagnetic", "kind_of_order_is_decided_in_this_method": true, "net_moment_μB_per_formula_unit": 1.0, "magnetisation_T": 0.096, "site_moments_μB": {"Ti": -0.05, "Ir": 0.44, "O": 0.07}, "spin_polarisation_at_fermi_level_percent": -84, "whole_band_gap_of_the_insulating_spin_eV": 1.9, "with_spin_orbit": {"sizes_of_spin_moments_μB": {"Ir": 0.05}, "net_spin_moment_μB_per_formula_unit": 0.1}, "without_it_on_the_same_k_points": {"sizes_of_spin_moments_μB": {"Ir": 0.45}, "net_spin_moment_μB_per_formula_unit": 1.0}, "list_of_orders": [{"order": "parallel spins", "energy_meV_per_magnetic_atom": 0}, {"order": "spins opposed in half of the Ir–Ir pairs at 5.55 Å (0.2 μB on Ir)", "energy_meV_per_magnetic_atom": 19.5}, {"order": "no moments", "energy_meV_per_magnetic_atom": 22}]}, "structure": {"cell": {"a": 7.847}, "sites": [["Sr", "8c", 0.25, 0.25, 0.25], ["Ti", "4a", 0, 0, 0], ["Ir", "4b", 0.5, 0.5, 0.5], ["O", "24e", 0.2475, 0, 0]], "relaxed_in": "r²SCAN", "starting_structure": "a calculated one from the Alexandria database"}, "ground_state": {"method": "r²SCAN", "program": "The DFT code, and the DFT code for spin–orbit coupling, in r²SCAN's locally collinear form", "energy_above_hull_meV_per_atom": 0}, "notes_on_the_results": {"notes": ["By their coarse meshes of k-points, the list's energies can be several meV off.", "The polarisation is averaged over about 0.1 eV, and is negative since it favours the minority spin.", "This is the lowest state found from 14 collinear starts. The list's distances and energies, per Ir, are from rougher runs with fewer k-points, on the structure relaxed from parallel spins. With the full k-points, and relaxed only where that promised a gain, the best other state lies 14.6 meV per Ir higher.", "The Ir ions lie on a symmetry axis and, by a rough count from the net moment, may have their d level partly filled. Uniform strains that split it led to no clearly lower state, but no run started from a Jahn–Teller distortion that alternates from ion to ion. So r²SCAN could have missed a gap that needs such a distortion, or an order of the orbitals or charges.", "It is a half-metal, with its gap in the majority spin. The polarisation's average reaches an edge of that gap, so the polarisation isn't a half-metal's 100% in the other spin, and the crystal may only be near one.", "The run with the coupling was started afresh, and also from larger moments. The starts ended within 0.1 meV per atom of each other, and the first is given.", "With spin–orbit coupling, Ir's spin density can point many ways within each atom, and r²SCAN has no unique form for that. The run with it takes the locally collinear form, which follows the spin's direction at each point. The gap and Ir's spin can depend strongly on that choice, and on the code. The projected form, which is the DFT code's default and takes only the spin along one axis, tends to give narrower gaps, and the multicollinear form wider ones. None is known to be the most accurate.", "The integral of the spin density's size, whatever its direction, is 0.16 μB per formula unit with the coupling and 1.20 without it."]}}